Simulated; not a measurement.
{"title": "Al dissolved in Pd₂Si", "series": ["Al in silicides, between the sites", "Al in silicides, on a metal's site", "Al in silicides, on a non-metal's site", "Guests in Pd₂Si, between the sites", "Guests in Pd₂Si, on the Pd site", "Guests in Pd₂Si, on the Si site"], "method": "Plane-wave PAW DFT in our DFT code, in a neutral periodic cell of the ideal crystal, of fixed size, at 0 K, with no zero-point energy or spin–orbit coupling. The learned potentials PET-MAD-S 1.6 and PET-OMat-S 1.0 proposed starting structures, and give none of the values. r²SCAN relaxed them with quicker settings: a 2×2×2 k-mesh, a smearing of 0.2 eV, coarser grids, larger cores for a host's late metals, and plane waves that fade out around 390 eV. r²SCAN's energies are single points at those structures, on a 6×6×5 mesh (interpolated from a coarser one) with that cutoff at 390 eV and a search for lower electronic and magnetic states, and are extrapolated from a smearing of 0.1 eV to none. PBEsol, RPBE and optB86b-vdW gave single points on the coarse mesh, with spin only where r²SCAN has moments and with those structures stretched to each one's own lattice, and take r²SCAN's correction for the mesh.", "definitions": "A solution energy is that of putting one guest atom in the crystal, and is positive where that costs energy. The guest comes from face-centred cubic Al. A removed host atom goes to a reservoir at either of two limits. Each is where the host meets that pure element (face-centred cubic Pd; diamond-cubic Si) or, if that comes first, where the other element's vacancies cost nothing. Each method has its own limits, which are named as in r²SCAN. These are outer bounds, which ignore antisites, the host's other compounds and any that the guest would form. A relaxation volume is by how much the defect would swell the crystal at a fixed shape (which the bulk modulus also assumes), from the cell's pressure. The strain energy is roughly what that swelling would take off the solution energy, and hasn't been taken off. A route's highest saddle includes the making of any vacancy, and so is its activation energy in equilibrium, along its easiest direction. Routes and sites that aren't listed aren't compared, and may be lower.", "known_errors": "These solution energies haven't been checked against measurements. Interstitials' barriers in compounds haven't been checked against measurements. In compounds, activation energies were on average 51% off the measured ones, and 9 of 10 were too high. That misses our mark for the values. In tests, a final mesh 1.6 times as dense moved 9 solution energies by 0.03 eV on average (0.9% of their size, and 0.06 eV at most). Cells of twice the size moved 15 solution energies by 0.05 eV on average (1.4% of their size, and 0.19 eV at most). VASP in our DFT code's place moved 9 solution energies by 0.01 eV on average (0.3% of their size, and 0.03 eV at most).", "doubts": ["Some of these results are doubtful; see the notes after them."], "host": {"name": "Pd₂Si", "structure": "Fe₂P type", "space_group": "P-62m (189)", "r²SCAN lattice constants, Å": [6.468, 6.468, 3.505], "r²SCAN bulk modulus, GPa": 194, "supercell": "108 sites, at least 11.2 Å from their images", "formation energy, eV per atom": {"r²SCAN": -0.69, "PBEsol": -0.76, "RPBE": -0.66, "optB86b-vdW": -0.67}, "r²SCAN mean Bader charges, e": {"Pd": -0.39, "Si": 0.78}, "r²SCAN chemical potentials, in eV from the pure elements'": {"Pd-rich": {"Pd": 0.0, "Si": -2.08}, "Si-rich": {"Pd": -1.04, "Si": 0.0}}}, "sites": {"on the Pd site": {"solution energy, eV": {"against pure Pd": {"r²SCAN": 0.49, "PBEsol": 0.43, "RPBE": 0.37, "optB86b-vdW": 0.44}, "Pd-rich": {"r²SCAN": 0.49, "PBEsol": 0.43, "RPBE": 0.37, "optB86b-vdW": 0.44}, "Si-rich": {"r²SCAN": -0.54, "PBEsol": -0.71, "RPBE": -0.62, "optB86b-vdW": -0.57}}, "agreement": "r²SCAN, PBEsol, RPBE and optB86b-vdW put its value against pure Pd from 0.37 to 0.49 eV, a spread of 24% of r²SCAN's value.", "in r²SCAN": {"guest's nearest atoms' distances, Å": {"Pd": [2.64, 2.64, 2.7, 2.7, 2.7, 2.71, 3.35, 3.4], "Si": [2.71, 2.81, 2.81, 2.82, 2.82]}, "guest's Bader charge, e": 1.94, "guest's Bader volume, Å³": 6.5, "guest's moment, μB": 0.0, "relaxation volume, Å³": 2.2, "those distances in the perfect crystal, Å": {"Si": [2.55, 2.65, 2.65, 2.65, 2.65], "Pd": [2.82, 2.82, 2.85, 2.85, 2.85, 2.85]}, "guest's distance from the site, Å": 0.07, "largest move of a host atom, Å": 0.24, "strain energy of the fixed cell, eV": 0.0, "atoms around the guest (x y z from it, Å)": "Pd 2.13 0.01 1.56; Pd 2.13 0.01 -1.56; Pd -1.59 -1.43 -1.65; Pd -1.59 -1.43 1.65; Pd -1.58 1.45 1.65; Pd -1.58 1.45 -1.65; Si -2.71 0.01 0.00; Si 0.76 -1.95 -1.88; Si 0.76 -1.95 1.88; Si 0.76 1.97 1.87; Si 0.76 1.97 -1.87; Pd -0.39 -3.33 0.00; Pd -0.41 3.37 0.00; Pd 0.07 0.02 3.49; Pd 0.07 0.02 -3.50", "each Wyckoff site's energy over the lowest, with the quicker settings, eV": [["3f", 0.37], ["3g", 0.0]]}}, "on the Si site": {"solution energy, eV": {"against pure Si": {"r²SCAN": -0.47, "PBEsol": -0.22, "RPBE": -0.47, "optB86b-vdW": -0.45}, "Pd-rich": {"r²SCAN": -2.54, "PBEsol": -2.51, "RPBE": -2.46, "optB86b-vdW": -2.47}, "Si-rich": {"r²SCAN": -0.47, "PBEsol": -0.22, "RPBE": -0.47, "optB86b-vdW": -0.45}}, "agreement": "r²SCAN, PBEsol, RPBE and optB86b-vdW put its value against pure Si from -0.47 to -0.22 eV, a spread of 53% of r²SCAN's value.", "in r²SCAN": {"guest's nearest atoms' distances, Å": {"Pd": [2.48, 2.48, 2.48, 2.69, 2.69, 2.7, 2.7, 2.7, 2.7]}, "guest's Bader charge, e": 1.9, "guest's Bader volume, Å³": 6.3, "guest's moment, μB": 0.0, "relaxation volume, Å³": 1.9, "those distances in the perfect crystal, Å": {"Pd": [2.41, 2.41, 2.41, 2.65, 2.65, 2.65, 2.65, 2.65, 2.65]}, "guest's distance from the site, Å": 0.0, "largest move of a host atom, Å": 0.12, "strain energy of the fixed cell, eV": 0.0, "atoms around the guest (x y z from it, Å)": "Pd 0.88 2.32 0.00; Pd -2.44 -0.40 0.00; Pd 1.57 -1.92 0.00; Pd -0.70 -1.93 1.74; Pd -0.70 -1.93 -1.74; Pd -1.33 1.58 -1.74; Pd -1.33 1.58 1.74; Pd 2.03 0.36 -1.74; Pd 2.03 0.36 1.74; Si 0.00 0.00 -3.39; Si 0.00 0.00 3.39", "each Wyckoff site's energy over the lowest, with the quicker settings, eV": [["2c", 0.0], ["1b", 0.38]]}}, "added, as an interstitial": {"solution energy, eV": {"r²SCAN": -0.71, "PBEsol": -0.59, "RPBE": -0.74, "optB86b-vdW": -0.63}, "agreement": "r²SCAN, PBEsol, RPBE and optB86b-vdW put it from -0.74 to -0.59 eV, a spread of 21% of r²SCAN's value.", "in r²SCAN": {"form": "The guest lies off the sites, 1.75 Å from the nearest. Empty or shared sites: Si (1.8 Å from the guest), Si (1.8 Å from the guest). An atom of Si (2.7 Å from the guest) lies off the sites, 2.37 Å from an atom of Pd. An atom of Si (2.7 Å from the guest) lies off the sites, 2.37 Å from an atom of Pd.", "guest's nearest atoms' distances, Å": {"Pd": [2.42, 2.42, 2.42, 2.82, 2.82, 2.82, 2.82, 2.82, 2.83], "Si": [2.74, 2.74]}, "guest's Bader charge, e": 1.86, "guest's Bader volume, Å³": 6.3, "guest's moment, μB": 0.0, "relaxation volume, Å³": 16.3, "atoms around the guest (x y z from it, Å)": "Pd 2.36 0.54 0.00; Pd -1.65 1.77 0.00; Pd -0.71 -2.32 0.00; Si 0.00 0.00 -2.74; Si 0.00 0.00 2.74; Pd -2.19 -0.40 1.73; Pd -2.19 -0.40 -1.73; Pd 1.44 -1.70 1.73; Pd 1.44 -1.70 -1.73; Pd 0.75 2.10 1.73; Pd 0.75 2.10 -1.73", "strain energy of the fixed cell, eV": 0.11}}}, "compared": {"Pd-rich": {"lowest of these sites": {"r²SCAN": "Si site", "PBEsol": "Si site", "RPBE": "Si site", "optB86b-vdW": "Si site"}, "each route's highest saddle over the guest on its lowest site, eV": {"as an interstitial": {"r²SCAN": 5.19, "PBEsol": 5.4, "RPBE": 4.8, "optB86b-vdW": 5.15}, "by Pd vacancies": {"r²SCAN": 5.56, "PBEsol": 5.78, "RPBE": 5.13, "optB86b-vdW": 5.54}}, "lowest of these routes": {"r²SCAN": "as an interstitial", "PBEsol": "as an interstitial", "RPBE": "as an interstitial", "optB86b-vdW": "as an interstitial"}}, "Si-rich": {"lowest of these sites": {"r²SCAN": "interstitial", "PBEsol": "Pd site", "RPBE": "interstitial", "optB86b-vdW": "interstitial"}, "each route's highest saddle over the guest on its lowest site, eV": {"as an interstitial": {"r²SCAN": 3.35, "PBEsol": 3.6, "RPBE": 3.08, "optB86b-vdW": 3.32}, "by Pd vacancies": {"r²SCAN": 1.65, "PBEsol": 1.69, "RPBE": 1.43, "optB86b-vdW": 1.68}}, "lowest of these routes": {"r²SCAN": "by Pd vacancies", "PBEsol": "by Pd vacancies", "RPBE": "by Pd vacancies", "optB86b-vdW": "by Pd vacancies"}}}, "notes_on_the_results": {"doubts": ["The route as an interstitial has doubts, which its own record lists."]}, "run_times": ["r²SCAN relaxation of the perfect supercell, in our DFT code (108 atoms): 83 s on 16 vCPUs (AMD EPYC).", "r²SCAN single points at the full cutoff, on the fine mesh with a search for lower electronic states, and on the coarse mesh, in our DFT code, 7 runs (108 to 109 atoms): 27 to 34 s each on one H100.", "single points in PBEsol, RPBE, optB86b-vdW, in our DFT code, 4 runs (108 to 109 atoms): 11 to 40 s each on one H100.", "relaxations of a reference crystal or molecule in each functional, in our DFT code, 8 runs (1 to 9 atoms): 5 to 43 s each on 8 vCPUs (AMD EPYC, Intel Xeon).", "a search for single sites' forms with the learned potential PET-OMat-S 1.0, which only proposes structures, 2 runs (108 atoms): 105 to 152 s each on 4 vCPUs (AMD EPYC, Intel Xeon).", "r²SCAN relaxations of one site, in our DFT code, 2 runs (108 atoms): 186 to 220 s each on 8 vCPUs (AMD EPYC 9755).", "a search for forms and paths with the learned potential PET-OMat-S 1.0, which only proposes structures, 2 runs (109 atoms): 1,292 to 1,705 s each on 8 vCPUs (AMD EPYC, Intel Xeon).", "a stretch of the search for the lowest path, which is many r²SCAN relaxations and elastic bands, in our DFT code, 2 runs (109 atoms): 716 to 1,621 s each on one H100.", "a search for forms and paths with the learned potential PET-MAD-S 1.6, which only proposes structures (109 atoms): 1,857 s on 8 vCPUs (Intel Xeon)."]}